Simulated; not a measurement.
{"formula": "Y3Ru", "space_group": "Pnma", "property": "plasma frequency and Fermi velocity", "method": {"name": "r²SCAN", "program": "The DFT code and BoltzTraP2 26.3.1", "known_error": "In our tests on 28 metals, its plasma frequencies missed the measured ones by 13% in the median and were mostly too high, most of all in the magnets Fe and FeSn, at 1.7 and 2.6 times the measured."}, "notes": ["BoltzTraP2 interpolated the bands from 1510 irreducible k-points. The sums over the Fermi surface are at 300 K, without spin–orbit coupling. The plasma frequency is Drude's, unscreened. All electrons are taken to have one mean free path λ, which isn't calculated. Correlations that make electrons heavier are left out."], "structure": {"cell": {"a": 7.318, "b": 9.211, "c": 6.375}, "sites": [["Y", "4c", 0.0459, 0.25, 0.1329], ["Y", "8d", 0.1748, 0.0657, 0.6707], ["Ru", "4c", 0.386, 0.25, 0.9667]], "relaxed_in": "r²SCAN", "starting_structure": "a calculated one from the Materials Project"}, "values": {"plasma_frequency_eV": 1.82, "rms_fermi_velocity_1e5_m_per_s": 2.34, "resistivity_times_mean_free_path_1e-16_ohm_m2": 36.8, "lowest_plasma_frequency_eV": 1.68, "highest_plasma_frequency_eV": 1.94, "resistivity_times_mean_free_path_along_best_axis_1e-16_ohm_m2": 32.7, "resistivity_times_mean_free_path_along_worst_axis_1e-16_ohm_m2": 45.7}, "ground_state": {"method": "r²SCAN", "program": "dft", "energy_above_hull_meV_per_atom": 0, "magnetic_order": "none"}, "notes_on_the_results": {"notes": ["The plasma frequency is 1.94 eV along b, 1.82 along c and 1.68 along a, with a root mean square of 1.82. On their own k-mesh, these sums have 0.62 states per eV and atom at the Fermi level.", "The resistivity times λ is 32.7 × 10⁻¹⁶ Ω m² along b, 34.5 along c and 45.7 along a, with a harmonic mean of 36.8."]}, "run_times": {"this_property": ["r²SCAN single point with band energies, 10 runs (16 atoms, 120 k-points): from 16 s (bands at 42 k-points) to 65 s (bands at 755 k-points) on 16 vCPUs (AMD EPYC), summing to 6.2 min.", "BoltzTraP2, band interpolation and Boltzmann transport, 5 runs (16 atoms, 12 bands): from 2 s (42 irreducible k-points) to 14 s (1,510 irreducible k-points) on 4 vCPUs (Intel Xeon), summing to 24 s.", "Together these used 1.7 vCPU-hours."]}}